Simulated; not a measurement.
{"step": "HF* → F* + H*", "covered_by": "F*, 16 in the cell, or 10.1 a nm²", "face": "MnP-type RhSi(011)", "about": "Part of a network of reactions for the thermal atomic layer deposition of RhSi on itself. The slab was cut from the crystal at rev-vdW-DF2's lattice (a = 5.570, b = 3.107, c = 6.393 Å), and is 7.0 Å thick, with its lowest 50% of atoms held and Si outermost. In rev-vdW-DF2 it had the lowest surface energy of 38 endings of 9 low-index faces that aren't polar, each in its smallest cell, at chemical potentials midway between those of the film's equilibria with its two neighbouring solids. In rev-vdW-DF2's tests of this slab with Cl, CO and an adatom, a finer k-mesh than the energies' moved an energy of adsorption by up to 0.02 eV (1.2%), and more held layers by 0.05 eV (3.8%), where the percentages are of those energies' mean size. The film is taken to be this form of the crystal, though it may grow in another, or be amorphous.", "method": "Plane-wave PAW DFT in our DFT code. rev-vdW-DF2 made the structures and vibrations, from starts that learned potentials proposed, and r²SCAN+rVV10, optB88-vdW and RPBE are single points on those structures. optB88-vdW is close kin to rev-vdW-DF2, so their agreement shows little. RPBE has no dispersion, so it binds large fragments too weakly, to the slab and to each other. A star marks what is adsorbed. Energies are electronic, with no zero-point energy unless they say so. PET-MAD ran with D3 dispersion. The slab is Rh48Si48, with its lowest 48 atoms held, in a cell of 1.58 nm² by 22.5 Å, with a dipole correction. Its k-mesh is 2×2 shifted for structures and 2×2 shifted for energies, which are extrapolated from a Gaussian smearing of 0.2 eV. Each energy had a search for lower electronic states. rev-vdW-DF2's also tested for a magnet, and the other methods have spin only where it found one. In a bond or a structure the slab's atoms are marked (s) and the layer's (l), and z is from the slab's highest atom under the layer alone. Atoms count as bonded within 1.22 times the sum of their covalent radii plus 0.1 Å, and hollows of different stacking aren't told apart. Wavenumbers are with the slab held still, so by the reduced mass the stretch of a bond to one of its atoms is too low, by up to about half where that atom is much the lighter. The layer is held still too, so the stretch of a heavy atom's bond to one of its light atoms can be several times too low. The layer's copies are spectators, and whatever the equation names is added to them. Every structure has that same count, which stay whole on the slab but are arranged anew, and its energy is taken against the layer alone, as its own search arranged it, which needn't be the lowest way. What is added can squeeze the spectators into the rest of a small cell, which can cost more than on a wide face at this coverage. Only a metal atom that is added, bare or in a complex, may bond to spectators, and not if one of its ligands is their like. Any other bond to one counts as another species, and so as another step. Whether such a layer would form, or last at a process's temperature, isn't tested here. Each reactant and product is at its lowest found, in a cell of its own with the whole layer.", "the_layer_alone_in_rev-vdW-DF2": {"copies_by_their_bonds": {"F to 1 Si": 13, "F to 1 Rh and 1 Si": 3}, "it_rebuilds_the_face": "It moves atoms of the slab by up to about 1.8 Å."}, "search": "The learned potential PET-MAD began 18 scans and 40 guesses with the bonds half made, tried tops in 112 further arrangements of the spectators, and refined the lowest. A further search put DFT's top on the clean face among the spectators. DFT tried only the lowest few paths, and a lower one may exist. Moves between sites, of the spectators too, are taken to be faster than the step.", "known_errors": ["Against 15 barriers of small molecules on Ru, Rh, Ir and NiAl, derived from measurements (three are those of functionals that match molecular beams, one of them RPBE), the mean absolute error was 0.41 eV (46% of the mean size) in rev-vdW-DF2, 0.50 (55%) in r²SCAN+rVV10, 0.35 (39%) in optB88-vdW and 0.16 (18%) in RPBE. On average rev-vdW-DF2 put the 7 from the gas 0.56 eV (77%) too low, the 5 splittings on the surface 0.29 eV (31%) too low and the 3 recombinations 0.28 eV (22%) too high. In rev-vdW-DF2, 29 differences between them of over 0.2 eV (0.87 on average) were 58% off, and 86% had the right sign. So rev-vdW-DF2 missed our pass mark (0.2 eV and 25%, with differences under 50% off and 85% right in sign). RPBE met it. Trends between faces are barely tested. No measured case had a halogen, a precursor or a large ligand, or was on Mo or a silicide.", "That check is of clean faces. Among spectators only two values were checked, water's binding among O on Ru and CO's barrier to burning among O on Rh (with 0.44 of a layer, against the measured 0.5), and the mean absolute error was 0.18 eV (20% of the mean size) in rev-vdW-DF2, 0.33 (37%) in r²SCAN+rVV10, 0.18 (21%) in optB88-vdW and 0.27 (30%) in RPBE. These are too few for a pass.", "A lower arrangement may exist. A fragment that is no step's reactant has seldom had such a start.", "Of 161 random states and tops on covered faces, a search twice as long from another seed found one lower by over 0.1 eV for 29 (18%), by 1.12 eV at most, and only a higher one for 25. It found one for 1 of the 2 that had none.", "In 14 random cases with no spin in the narrower cells, VASP's r²SCAN+rVV10 gave the saddles' heights over their two ends within 0.008 eV of this program's on average (1.0% of their mean size), and 0.04 eV at worst."], "outcome": "The top is a saddle that was converged on DFT's forces, with a negative curvature along its mode. DFT relaxations from its two sides gave the structures before and after it. Those could stop at 0.05 eV/Å, so either may be a shelf and no true minimum.", "top_above_the_reactants_eV": {"covered": {"rev-vdW-DF2": 0.52, "r²SCAN+rVV10": 0.49, "optB88-vdW": 0.49}, "clean": {"rev-vdW-DF2": 0.12, "r²SCAN+rVV10": 0.1, "optB88-vdW": 0.17, "RPBE": 0.26}}, "top_above_the_free_molecule_eV": {"covered": {"rev-vdW-DF2": 0.11, "r²SCAN+rVV10": -0.01, "optB88-vdW": 0.08, "RPBE": 0.52, "range": "0.53 eV, 294% of their mean size (0.12 eV without RPBE)", "signs": "too near zero to tell"}, "clean": {"rev-vdW-DF2": -0.19, "r²SCAN+rVV10": -0.25, "optB88-vdW": -0.16, "RPBE": 0.15}}, "top_above_the_products_eV": {"covered": {"rev-vdW-DF2": 1.57, "r²SCAN+rVV10": 1.64, "optB88-vdW": 1.72, "RPBE": 1.68, "range": "0.15 eV, 9% of their mean size (0.15 eV without RPBE)"}, "clean": {"rev-vdW-DF2": 1.7, "r²SCAN+rVV10": 1.87, "optB88-vdW": 1.85, "RPBE": 1.77}}, "reaction_energy_eV": {"covered": {"r²SCAN+rVV10": -1.14, "optB88-vdW": -1.22, "RPBE": -1.18, "signs": "agree"}, "clean": {"rev-vdW-DF2": -1.58, "r²SCAN+rVV10": -1.77, "optB88-vdW": -1.68, "RPBE": -1.51}}, "rise_of_the_top_from_the_clean_face_eV": {"rev-vdW-DF2": 0.3, "r²SCAN+rVV10": 0.24, "optB88-vdW": 0.24, "RPBE": 0.37, "range": "0.13 eV, 45% of their mean size (0.06 eV without RPBE)", "signs": "agree"}, "rates": {"about": "By transition-state theory, at kT/h over the highest in free energy of the top and the two sides, with no tunnelling, diffusion or count of equivalent paths. Where two fragments meet, a constant is per site, and is to be multiplied by both coverages. The adsorbate's atoms vibrate harmonically on a rigid slab, with imaginary modes and those under 50 cm⁻¹ raised to that, which understates the entropy of what is loosely bound. They leave out the layer's own vibrations and the entropy of its arrangements.", "°C": [200, 300, 400], "forward": {"rev-vdW-DF2_zero_point_change_to_the_top_eV": -0.16, "rev-vdW-DF2_prefactor_over_the_top_at_300_°C_per_s": "1.8e+12", "log10_rate_constant_per_s": {"rev-vdW-DF2": [8.5, 9.2, 9.7], "r²SCAN+rVV10": [8.7, 9.4, 9.8], "optB88-vdW": [8.7, 9.4, 9.8], "RPBE": [8.6, 9.3, 9.8], "range": [0.2, 0.2, 0.1], "range_without_RPBE": [0.2, 0.2, 0.1]}}, "backward": {"rev-vdW-DF2_zero_point_change_to_the_top_eV": -0.07, "rev-vdW-DF2_prefactor_over_the_top_at_300_°C_per_s": "1.0e+13", "log10_rate_constant_per_s": {"rev-vdW-DF2": [-3.0, -0.1, 1.9], "r²SCAN+rVV10": [-3.7, -0.7, 1.3], "optB88-vdW": [-4.6, -1.5, 0.7], "RPBE": [-4.2, -1.1, 1.0], "range": [1.6, 1.4, 1.2], "range_without_RPBE": [1.6, 1.4, 1.2]}}, "from_the_gas": {"about": "Of an ideal gas that is trapped at every collision, and then either leaves or takes this step, on 15 sites a nm². It assumes a free way to where the path begins, which may be a ready hole in the layer, so the real chance may be orders of magnitude lower.", "collisions_per_site_and_s_at_10_Pa": [18000.0, 16000.0, 15000.0], "log10_chance_per_collision_if_the_way_in_is_free": {"rev-vdW-DF2": [-2.9, -2.8, -2.8], "r²SCAN+rVV10": [-1.6, -1.8, -1.8], "optB88-vdW": [-2.5, -2.5, -2.5], "RPBE": [-7.2, -6.4, -5.8], "range": [5.6, 4.6, 4.0], "range_without_RPBE": [1.3, 1.0, 1.0]}}}, "in_rev-vdW-DF2": {"apart": {"HF*": "no bond to the slab", "F*": "F to 1 Si", "H*": "H to 2 Rh"}, "along_the_path": {"before": {"eV_against_the_top_on_the_structures_mesh": -0.54, "parting_F1–H2_Å": 0.95, "bonded": "no bond to the slab"}, "top": {"eV_against_the_top_on_the_structures_mesh": 0.0, "parting_F1–H2_Å": 1.17, "bonded": "F to 1 Si"}, "after": {"eV_against_the_top_on_the_structures_mesh": -1.24, "parting_F1–H2_Å": 2.93, "bonded": "F to 1 Si; H to 2 Rh"}}, "at_the_top": {"bonds_to_the_slab_Å": {"F1–Si(s)": [1.87]}, "own_bonds_Å": {"F1–H2": 1.17}, "bader_charge_e": -0.3, "bader_charges_e": {"F1": -0.74, "H2": 0.44}, "work_function_eV": {"the_layer_alone": 6.8, "with_it": 6.73}, "wavenumbers_cm-1": "689i 156 290 555 669 816", "to_the_nearest_spectators_Å": ["F1–F(l) 2.53", "F1–F(l) 2.55", "F1–F(l) 2.91"], "structure_Å": "F1 0.00 0.00 0.53; H2 0.40 -0.61 -0.37; Si(s) -1.37 1.06 -0.14; F(l) -2.14 1.15 1.25; F(l) -0.45 2.43 -0.11; F(l) 2.60 -1.27 0.90"}}, "doubts": ["The barrier to getting through the layer from the gas has no estimate here, and may be what limits this step."], "notes_on_the_results": {"doubts": ["HF*, with the layer, moves an atom of the slab by about 1.74 Å, so it doesn't simply lie on the face as that was cut.", "F*, with the layer, moves an atom of the slab by about 2.3 Å, so it doesn't simply lie on the face as that was cut.", "H*, with the layer, moves an atom of the slab by about 1.73 Å, so it doesn't simply lie on the face as that was cut.", "The top, with the layer, moves an atom of the slab by about 1.72 Å, so it doesn't simply lie on the face as that was cut."]}, "run_times": ["a search for a fragment's layers with the learned potential PET-MAD (128 atoms): 7,575 s on 16 vCPUs (AMD EPYC).", "anneals by molecular dynamics, and relaxations with a learned potential, and not DFT (112 atoms): 118 s on one shared H100.", "relaxations with a learned potential, and not DFT (112 atoms): 3 s on one shared H100.", "rev-vdW-DF2 relaxation of a slab in our DFT code, 5 runs (112 atoms): 119 to 398 s each on 16 vCPUs (AMD EPYC, Intel Xeon).", "rev-vdW-DF2 single point on a slab in our DFT code, with a search for lower electronic states, 5 runs (112 to 114 atoms): 25 to 396 s each on 16 vCPUs (AMD EPYC).", "a search for a fragment's poses with the learned potential PET-MAD (98 atoms): 181 s on 16 vCPUs (AMD EPYC).", "a search for a step's saddles with the learned potential PET-MAD, 3 runs (98 to 114 atoms): 1,117 to 4,055 s each on 16 vCPUs (AMD EPYC, Intel Xeon).", "a search for a fragment's poses among spectators with the learned potential PET-MAD (114 atoms): 1,313 s on 16 vCPUs (Intel Xeon).", "rev-vdW-DF2 search for a saddle and its ends in our DFT code, with the learned potential PET-MAD choosing the steps, 3 runs (114 atoms): 842 to 1,078 s each on 16 vCPUs (AMD EPYC, Intel Xeon).", "r²SCAN+rVV10 single point on a slab in our DFT code, with a search for lower electronic states, 3 runs (112 to 114 atoms): 248 to 714 s each on 16 vCPUs (AMD EPYC, Intel Xeon).", "optB88-vdW single point on a slab in our DFT code, with a search for lower electronic states, 3 runs (112 to 114 atoms): 41 to 102 s each on 16 vCPUs (AMD EPYC, Intel Xeon).", "RPBE single point on a slab in our DFT code, with a search for lower electronic states, 3 runs (112 to 114 atoms): 35 to 77 s each on 16 vCPUs (AMD EPYC, Intel Xeon).", "rev-vdW-DF2 force constants of an adsorbate by finite differences in our DFT code (114 atoms): 772 s on 16 vCPUs (Intel Xeon)."]}